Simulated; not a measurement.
{"formula": "Ag2IrF6", "space_group": "P4_2/mnm", "property": "refractive index and optical absorption", "method": {"name": "r²SCAN by independent particles, moved to HSE06's gap, without excitons, local fields, phonons or spin–orbit coupling", "program": "dft", "known_error": "We have no test on magnets, and in our tests on 54 other crystals with direct gaps over 1.2 eV, it missed the refractive index measured below the gap by 3% on average."}, "notes": ["Spin–orbit coupling, which is left out, may change the gap and this spectrum.", "The onsets share the error of HSE06's gap. In our one test on a magnet of a 4d or 5d metal HSE06's gap was about 2 eV wider than the measured one, and in 44 magnetic insulators of 3d metals it missed by 0.7 eV on average.", "The remaining notes are on the crystal's structure and ground state.", "The magnetic orders were compared without spin–orbit coupling, which is strong on Ir, and can change which is lowest.", "r²SCAN can choose the wrong magnetic order, or give one to a crystal that really has none."], "caution": "Some of these results are doubtful; see the notes after them.", "structure": {"cell": {"a": 5.146, "c": 10.644}, "sites": [["Ag", "4e", 0, 0, 0.3366], ["Ir", "2a", 0, 0, 0], ["F", "4f", 0.2659, 0.2659, 0], ["F", "8j", 0.3227, 0.3227, 0.3611]], "relaxed_in": "r²SCAN", "starting_structure": "a calculated one from the Open Quantum Materials Database"}, "values": {"refractive_index_at_long_wavelengths": 1.76, "electronic_permittivity": 3.11, "refractive_index_at_589_nm": 1.83, "birefringence_at_long_wavelengths": 0.013, "birefringence_at_589_nm": 0.006, "abbe_number": null, "onset_of_direct_absorption_at_1_per_μm_eV": 1.91, "onset_above_band_gap_eV": 0.16, "onset_of_direct_absorption_at_10_per_μm_eV": 3.13, "direct_absorption_at_589_nm_per_μm": 0.4, "efficiency_of_an_ideal_solar_cell_0.5_μm_thick_by_direct_absorption_percent": 9.4}, "ground_state": {"method": "r²SCAN", "program": "dft", "energy_above_hull_meV_per_atom": 0, "magnetic_order": "antiferromagnetic", "kind_of_order_is_decided_in_this_method": false}, "notes_on_the_results": {"notes": ["Every transition is moved up by 1.45 eV, which makes the least direct gap 1.82 eV, as in HSE06. The band gap in HSE06 is 1.75 eV, and without phonons nothing is absorbed between the two.", "The transition across r²SCAN's least direct gap is forbidden or nearly so: its Kane energy 2|p|²/m is under 0.01 eV. No transition at that point up to 3.0 eV higher has a mean Kane energy of 1 eV.", "The polarisations' onsets lie close together: their spread, from where one reaches 1 per μm to where all do, is 0.03 eV.", "Up to 9 eV, the mean ε₂, smoothed, has peaks of 1.5 at 3.2 eV, 2.9 at 5.2 eV and 2.8 at 5.9 eV.", "Light of 589 nm lies above the direct gap, so the index there is the real part of a complex one, which we haven't tested and which can change fast with the wavelength. The mean index rises by 0.0083 from 656 to 486 nm, for an Abbe number of 99.7, which doesn't count, since the crystal absorbs at or near those wavelengths.", "Sunlight (AM1.5G) offers 21.2 mA/cm² above the band gap of 1.75 eV, of which a film 500 nm thick on a mirror, with no reflection at its front, absorbs 7.2 by direct transitions. With only the radiative loss of a perfect absorber with that gap, a film's efficiency would be 9.4%. That is as uncertain as the absorption near the edge.", "The shift exceeds the gap that it corrects, so the strength of the absorption near the edge is uncertain. Where that absorption is strong, the index is uncertain too, even at long wavelengths. In a magnet one shift for all transitions is crude, and those within an ion's own shell, which colour many such crystals, are missing. If p, d or f levels of Ir form a band edge, spin–orbit coupling mixes them, which can brighten a weak or forbidden transition, though not one that parity forbids.", "The order of its spins splits polarisations that the given structure makes alike, so the spread of the onsets is unsure, and the birefringence may owe something to that order.", "The remaining notes are on the crystal's structure and ground state.", "The magnetic order is undecided, since the lowest states are too close to rank with confidence.", "The gap depends on the order: in r²SCAN and on the same k-points, another state, with a net moment of 1.0 μB per formula unit, has a gap that is 0.11 eV narrower.", "The ground state's band edges weren't searched for again with spin–orbit coupling, so its gap with that may be too wide.", "Without a U, the gap in r²SCAN of a compound with moments on an open d shell can be several times too narrow."]}, "run_times": {"this_property": ["HSE06 single point with band energies (36 atoms, 12 k-points, bands at 5 k-points, spin-polarised): 2.1 min on 32 vCPUs (AMD EPYC).", "r²SCAN single point with independent-particle optics, 2 runs (36 atoms, 64 k-points, spin-polarised): 87 s (1 k-point for the optics, 62 empty bands) and 63 min (136 empty bands) on 16 vCPUs (AMD EPYC).", "Together these used 18 vCPU-hours."]}}